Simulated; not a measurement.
{"formula": "AgBiOS", "space_group": "P4/nmm", "property": "refractive index and optical absorption", "method": {"name": "r²SCAN by independent particles, moved to HSE06's gap, without excitons, local fields, phonons or spin–orbit coupling", "program": "dft", "known_error": "In our tests on 54 crystals with direct gaps over 1.2 eV, it missed the refractive index measured below the gap by 3% on average, while Abbe numbers were about a quarter too high, and absorption near the edge was often only half the measured."}, "notes": ["If p, d or f levels of Bi form a band edge, spin–orbit coupling mixes them, which can shrink the spread between polarisations.", "The onsets share the error of HSE06's gap. In our tests on 56 compounds of Tl, Pb or Bi, HSE06 without spin–orbit coupling missed the measured gap by 0.5 eV on average, and was usually too wide.", "The remaining notes are on the crystal's structure and ground state.", "r²SCAN puts Cu's and Ag's filled d levels too high, so such a compound's gap is typically 0.6 to 1.1 eV too narrow, and can close.", "With spin–orbit coupling a gap in r²SCAN is usually too narrow, so it needn't be nearer the real one than the gap without."], "caution": "Some of these results are doubtful; see the notes after them.", "structure": {"origin_choice": 2, "cell": {"a": 3.941, "c": 9.201}, "sites": [["Ag", "2a", 0.75, 0.25, 0], ["Bi", "2c", 0.25, 0.25, 0.3648], ["O", "2b", 0.75, 0.25, 0.5], ["S", "2c", 0.25, 0.25, 0.8015]], "relaxed_in": "r²SCAN", "starting_structure": "a calculated one, made by putting other elements into a structure from the Materials Project or the Crystallography Open Database and relaxing it with the learned potential PET-OMat"}, "values": {"refractive_index_at_long_wavelengths": 2.96, "electronic_permittivity": 8.75, "refractive_index_at_589_nm": 3.35, "refractive_index_at_589_nm_by_polarisation": {"across c": 3.41, "along c": 3.24}, "birefringence_at_long_wavelengths": 0.103, "birefringence_at_589_nm": 0.166, "abbe_number": null, "onset_of_direct_absorption_at_1_per_μm_eV": 1.76, "onset_above_band_gap_eV": 0.39, "onset_of_direct_absorption_at_10_per_μm_eV": 2.57, "direct_absorption_at_589_nm_per_μm": 2.8, "efficiency_of_an_ideal_solar_cell_0.5_μm_thick_by_direct_absorption_percent": 19.5}, "ground_state": {"method": "r²SCAN", "program": "dft", "energy_above_hull_meV_per_atom": 11, "magnetic_order": "none"}, "notes_on_the_results": {"notes": ["Every transition is moved up by 0.52 eV, which makes the least direct gap 1.70 eV, as in HSE06. The band gap in HSE06 is 1.37 eV, and without phonons nothing is absorbed between the two.", "The transition across r²SCAN's least direct gap, at Z, is allowed: its Kane energy 2|p|²/m is 1.84 eV, as a mean over polarisations (2.8 across c and 0.00 along c). That is summed over the 2 transitions within about 0.03 eV of the lowest.", "Some polarisation reaches 1 per μm at 1.73 eV, and at 2.29 eV all of them do, a spread of 0.55 eV. By axis, it is first reached at 1.73 eV across c and 2.29 eV along c.", "Up to 9 eV, the mean ε₂, smoothed, has peaks of 13 at 5.3 eV and 6.9 at 8.5 eV.", "Light of 589 nm lies above the direct gap, so the index there is the real part of a complex one, which we haven't tested and which can change fast with the wavelength. The mean index rises by 0.4939 from 656 to 486 nm, for an Abbe number of 4.8, which doesn't count, since the crystal absorbs at or near those wavelengths.", "Sunlight (AM1.5G) offers 34.0 mA/cm² above the band gap of 1.37 eV, of which a film 500 nm thick on a mirror, with no reflection at its front, absorbs 20.0 by direct transitions. With only the radiative loss of a perfect absorber with that gap, a film's efficiency would be 19.5%. With so indirect a gap a real film also absorbs with a phonon's help, as silicon does, and could be far more efficient.", "Spin–orbit coupling, which is left out, narrows the least direct gap by 0.27 eV, and may move the onsets by as much. The absorption at 589 nm could then be much stronger.", "The remaining notes are on the crystal's structure and ground state.", "The crystal lies 11 meV per atom above another structure of this formula, one from our own calculations in space group Pcca."]}, "run_times": {"this_property": ["HSE06 single point with band energies (8 atoms, 147 k-points, bands at 4 k-points): 32 s on 16 vCPUs (Intel Xeon).", "HSE06 single point (8 atoms, 147 k-points): 22 s on 16 vCPUs (AMD EPYC).", "r²SCAN single point with independent-particle optics, 2 runs (8 atoms, 256 k-points): 9 s (1 k-point for the optics, 12 empty bands) and 88 s (29 empty bands) on 4 vCPUs (AMD EPYC).", "Together these used 21 vCPU-minutes."]}}